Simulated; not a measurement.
{"formula": "CuGa2AsS2", "space_group": "I-4m2", "property": "point defect", "of": {"defect": "Si on Ga's site"}, "method": {"name": "HSE06 supercell at one k-point, with the atoms held where r²SCAN left them after a search in PBEsol, and corrected for its size", "program": "VASP 6.6.1, with our DFT code for the band gap and the permittivities, and pydefect 0.10.1 for the correction"}, "notes": ["Charges from +1 to −1 were calculated, in a supercell of 54 atoms whose images lie 11.5 Å apart. There, at one mean-value k-point, away from Γ, VASP relaxed nine defect structures with PBEsol, and then, with r²SCAN, the best at each charge that the defect held. A relaxation stops, often at its first step in the second functional, once it is predicted to gain under 4 meV more in the first or 8 meV in the second, and that gain is counted. One that runs out of steps may have up to 50 meV left. The size correction (after Kumagai and Oba) uses a static permittivity of 9.9 to 11.4 by axis, from our DFT code's perturbation theory with r²SCAN. That functional gives this crystal a direct gap of only 0.40 eV, so the permittivity is a rough one, from a coarse k-mesh that avoids the points of high symmetry.", "Only the nearest neighbours are listed, so longer bonds may be left out.", "The remaining notes are on the crystal's structure and ground state.", "r²SCAN puts Cu's and Ag's filled d levels too high, so such a compound's gap is typically 0.6 to 1.1 eV too narrow, and can close."], "caution": "Some of these results are doubtful; see the notes after them.", "values": {"host_band_gap_eV": 1.16, "stable_charges": [1, 0], "further_charges_may_be_stable": true, "transition_levels": [{"charges": "+1/0", "above_valence_band_eV": null, "below_conduction_band_eV": null}]}, "structure": {"cell": {"a": 3.841, "c": 16.24}, "sites": [["Cu", "2a", 0, 0, 0], ["Ga", "4e", 0, 0, 0.3393], ["As", "2c", 0, 0.5, 0.25], ["S", "4f", 0, 0.5, 0.5782]], "relaxed_in": "r²SCAN", "starting_structure": "a calculated one, made by putting other elements into a structure from the Materials Project or the Crystallography Open Database and relaxing it with the learned potential PET-OMat"}, "ground_state": {"method": "r²SCAN", "program": "our DFT code", "energy_above_hull_meV_per_atom": 39, "magnetic_order": "none"}, "notes_on_the_results": {"notes": ["VASP then ran HSE06 on three of the defect's structures and on the perfect cell, with the atoms held. Those are the states that were stable in r²SCAN or might become so, and the hybrid hasn't tested any other charge. The valence-band top is the perfect cell's highest level, moved by r²SCAN's step from its k-point to the true top, and the gap of 1.2 eV is HSE06's by our DFT code.", "As the Fermi level rises through the gap, the defect's charge goes from +1 to 0. (+1/0) isn't settled: at a charge of 0, the search for a trapped electron found only one that has at most a quarter of its orbital on any one atom, and whose depth this method can't give. It isn't known whether the defect can turn negative.", "Counting from the valence-band top, the study from r²SCAN's energies, in the same gap, has (+1/0) at 1.09 eV.", "At a charge of +1, it has 2 S at 2.21 Å and 2 As at 2.35 Å, where Ga had 2 S at 2.34 Å and 2 As at 2.41 Å.", "These further numbers aren't settled. By HSE06's own states, at +1, 0 and −1, (+1/0) lies 0.03 eV inside the conduction band."], "on_the_method": {"known_error": "Twenty donors' levels were 0.13 eV from measured ones on average, but the eight deeper than 0.1 eV were 0.3 off and the worst 1.2."}}, "run_times": {"this_property": ["Our DFT code, r²SCAN single point (6 atoms, 72 k-points): 6 s on 4 vCPUs (AMD EPYC).", "Our DFT code, HSE06 single point (6 atoms, 147 k-points): 26 s on 16 vCPUs (AMD EPYC).", "Our DFT code, r²SCAN single point with band energies (6 atoms, 144 k-points, bands at 4 k-points): 7 s on 4 vCPUs (AMD EPYC).", "Our DFT code, r²SCAN DFPT permittivity and Born charges with their ground state (6 atoms, 64 k-points): 2.8 min on 4 vCPUs (AMD EPYC).", "Our DFT code, r²SCAN DFPT Γ-point phonons with their ground state (6 atoms, 64 k-points): 12 min on 4 vCPUs (AMD EPYC).", "pydefect, finite-size charge corrections, 19 runs: 2 to 3 s each on 4 vCPUs (AMD EPYC), summing to 39 s.", "Its runs, timed or not, include those on the perfect crystal, and the semilocal search for the defect's structures."]}}